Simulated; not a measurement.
{"formula": "C4H4CdN10", "space_group": "Pbcn", "property": "relaxed structure and formation energy", "method": {"name": "r²SCAN+rVV10", "program": "dft", "known_error": "On molecular and organic crystals with hydrogen in our tests, none with a Hubbard U, it put 14 formation energies 0.1 eV per atom below their measured enthalpies, and made volumes 5% too small, on average. Its competing phases and elements may have used any of our builds. Put on one zero, their energies agreed within 0.13 meV per atom in nine of ten, but about one magnetic run in fifty ended in another state."}, "notes": ["The hull is built from a list of measured and predicted phases of these elements, in the same method. Most of those were relaxed by a learned potential and then loosely by DFT, which in a few left the potential's cell as it was.", "The formation energy leaves out zero-point energy, which matters with so much hydrogen, and in our tests those of compounds rich in N–H bonds lay 0.06 to 0.19 eV per atom below their measured enthalpies.", "An organic compound can lie far above the hull and still keep, since its bonds change only over high barriers.", "The groups are judged by their atoms' distances, and leave out bonds to metals.", "A label such as C1 counts that element's sites, in the structure's order.", "The formation energy is relative to hcp Cd, graphite, N₂ molecules and H₂ molecules.", "Our list of phases has no other structure of this formula, so none was compared.", "The gap in r²SCAN+rVV10 is typically 20 to 30% too narrow, by our tests."], "structure": {"cell": {"a": 7.619, "b": 11.062, "c": 9.328}, "sites": [["Cd", "4c", 0, 0.138, 0.25], ["C", "8d", 0.1346, 0.0946, 0.5992], ["C", "8d", 0.2125, 0.3927, 0.2852], ["N", "8d", 0.0269, 0.0549, 0.4927], ["N", "8d", 0.1219, 0.4149, 0.407], ["N", "8d", 0.1931, 0.027, 0.7111], ["N", "8d", 0.1903, 0.2092, 0.6018], ["N", "8d", 0.2116, 0.2819, 0.2214], ["H", "8d", 0.126, 0.3459, 0.4808], ["H", "8d", 0.1427, 0.4973, 0.4501]], "relaxed_in": "r²SCAN+rVV10", "before_relaxation": {"source": "a measured one from the Crystallography Open Database", "space_group": "Pbcn", "cell": {"a": 7.908, "b": 10.832, "c": 9.496}, "sites": [["Cd", "4c", 0, 0.1427, 0.25], ["C", "8d", 0.135, 0.0937, 0.5985], ["C", "8d", 0.2147, 0.3978, 0.28], ["N", "8d", 0.0291, 0.0553, 0.4918], ["N", "8d", 0.1263, 0.4238, 0.399], ["N", "8d", 0.1864, 0.0234, 0.7089], ["N", "8d", 0.1969, 0.2083, 0.5976], ["N", "8d", 0.2043, 0.2859, 0.2163], ["H", "8d", 0.131, 0.365, 0.464], ["H", "8d", 0.138, 0.497, 0.428]]}}, "values": {"formation_energy_eV_per_atom": 0.013, "energy_above_hull_meV_per_atom": 155, "cohesive_energy_eV_per_atom": 4.7, "band_gap_eV": 1.2, "gap_is_direct": true, "least_direct_gap_eV": 1.2, "density_g_per_cm3": 2.57, "volume_Å3_per_atom": 10.34, "magnetic_order": "none", "covalent_groups_of_non_metals_per_formula_unit": {"C4H4N10": 1}, "dimensions_of_bonding": 3, "is_polar": false, "nearest_neighbours_Å": {"N–H": 1.01, "N–N": 1.29, "C–N": 1.34, "Cd–N": 2.28}, "neighbours": {"Cd": "6 N (2 at 2.28, 2 at 2.37 and 2 at 2.45 Å)", "C1 and C2": "3 N at 1.34 to 1.36 Å", "N1 and N5": "1 N at 1.29 to 1.35 Å, 1 C at 1.36 Å (N–N–C 107 to 115°) and 1 Cd at 2.28 to 2.45 Å", "N2": "2 H at 1.01 and 1.03 Å (114° apart) and 1 C at 1.35 Å", "N3": "2 C at 1.34 and 1.36 Å (102° apart) and 1 Cd at 2.37 Å", "N4": "1 C at 1.34 Å and 1 N at 1.35 Å (C–N–N 105°)", "H1": "1 N at 1.03 Å, facing 1 N at 1.95 Å (N–H···N 166°)", "H2": "1 N at 1.01 Å, facing 1 N at 2.60 Å (N–H···N 115°)"}, "lowest_mixture_of_other_formulas": [{"formula": "C3H6N6", "space_group": "P2_1/c", "share_of_atoms": 0.526, "formation_energy_eV_per_atom": -0.23}, {"formula": "N2", "space_group": "P4_2/mnm", "share_of_atoms": 0.21, "formation_energy_eV_per_atom": -0.047, "structure_is_from": "the Materials Project"}, {"formula": "CdCN2", "space_group": "R-3m", "share_of_atoms": 0.21, "formation_energy_eV_per_atom": -0.051, "structure_is_from": "the Materials Project"}, {"formula": "C", "share_of_atoms": 0.053}], "energy_above_that_mixture_meV_per_atom": 155}, "measured": ["Measured at 296 K: a = 7.908 Å, b = 10.832 Å and c = 9.496 Å (Hou et al., New Journal of Chemistry, 2024; COD 7063270). The relaxed volume is 3.4% smaller. In the measured cell, the relaxed fractional coordinates put every atom but H within 0.13 Å of its measured place, and every H within 0.27 Å. A measured place of H is often rough, above all where it was found with X-rays, which hardly see H and put it too near the atom that it is bonded to.", "Measured: volume 10.70 Å³/atom (296 K, diffraction)."], "notes_on_the_results": {"notes": ["DFT reaches this structure both by itself and after a learned potential has taken the relaxation's first steps. No distortion of lower symmetry was looked for, except any that an order of spins or orbitals brings, so the crystal may be unstable against one.", "Through its 6 N, Cd shares corners with 8 C. Through its 3 N, each C shares corners with 2 Cd and 1 C (C–N–C 102°).", "The relaxed crystal is itself among the listed phases, and the Materials Project or the COD lists a sample in its space group.", "No moments survive from a start with parallel spins.", "The band gap is direct, at Γ."]}, "run_times": {"relaxation_and_ground_state": ["The learned potential PET-MAD, first guess at the structure, which DFT may not use (76 atoms): 26 s on 4 vCPUs (AMD EPYC).", "r²SCAN+rVV10 single point, 3 runs (76 atoms): from 15 s (54 k-points) to 20 s (3×3×3 k-mesh, spin-polarised) on 16 vCPUs (AMD EPYC), summing to 53 s.", "r²SCAN+rVV10 relaxation, 2 runs (76 atoms): 13 s (8 k-points, 9 steps) and 28 s (3×3×3 k-mesh, 10 steps) on 16 vCPUs (AMD EPYC).", "r²SCAN+rVV10 single point with band energies, 2 runs (76 atoms, 18 k-points): 13 s (bands at 4 k-points) and 38 s (bands at 47 k-points) on 16 vCPUs (AMD EPYC).", "Together these used 40 vCPU-minutes."]}}